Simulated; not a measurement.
{"material": "amorphous SiO₂/largely crystalline HfO₂ with an oxide layer of 75% Ti and 25% Eu", "family": "dipole layers between amorphous silica and largely crystalline hafnia", "design": {"dopant": "Eu", "codopant": "Ti", "share": 75}, "added_cations_1e14_per_cm2": {"Eu": 1.81, "Ti": 5.44}, "method": "Learned potentials made this structure. NEP89 quenched the two films, and PET-MAD relaxed them, and then, with every mass set to 25 u, melted the middle of the stack at 5000 K, held it at 3200 K for 4.5 ps, cooled it to 1400 K in 9 ps and then to 100 K, and relaxed it. r²SCAN in VASP at 420 eV (PAW, Γ point, dipole correction) then relaxed it for up to 12 steps, towards 0.12 eV/Å. Atoms tagged 0 stayed where the potentials put them, and those tagged 2 moved as one body. A threshold shift is the vacuum step of a blank, which is the same stack with a layer of HfO₂, less this stack's. The learned potential is poor for open 4f shells, so it melted Y in place of Eu, and only the DFT relaxation tells the two apart. There Eu is trivalent, with its 4f electrons held in the core, so their levels are left out of the gap. Our DFT code has no PAW file of Eu, Gd or Yb with 4f in the core, so VASP calculated these cells. The undoped ones are our DFT code's.", "check_against_measurements": "This method missed its check: for six elements, differences between mean shifts were 0.32 V off, where 0.25 was allowed and predicting no change gives 0.44. That supports a large change's direction, and not its size. The other quantities are unchecked. No measured shift was compared for Eu. Measured with Ti alone, in other stacks: about +0.25 V for 1 nm of its oxide (Maeng et al., Applied Physics Letters 96, 082905, 2010).", "limits": "There is no silicon channel, gate metal or fixed charge, and the layer was put at the interface by hand. The potentials have no explicit long-range electrostatics. PET-MAD's energies favour large dipoles more than r²SCAN's do, so it probably exaggerates differences between layers. The slab's free faces can set its gap. The melt's height is fixed by an assumed volume for each oxide, which the added thickness mostly repeats.", "note": "This is one small glass. Its step scatters from glass to glass by 0.6 to 1.2 V, depending on the layer, so only the mean of many is a prediction. A state's shares are of its weight inside VASP's PAW spheres, and another division would give other shares.", "zero_of_the_shifts": "The blank only adds HfO₂ to HfO₂, which should shift nothing, yet its vacuum step lies 0.26 ± 0.05 V from that of the stack with no layer, for an unknown cause. So the zero of these shifts is unsure by about that much, and those from the blank were mostly more negative than the measured ones. This layer's mean shift is negative from the blank and positive from the stack with no layer, so the calculation doesn't show which way it moves a threshold.", "threshold_shift_of_all_cells_V": {"mean": -0.197, "standard_error": 0.057, "cells": 125, "mean_from_the_stack_with_no_layer": 0.061}, "r2SCAN": {"vacuum_step_hafnia_less_silica_eV": -0.961, "slab_gap_eV": 2.449, "highest_filled_state_shares": {"O": 0.9, "Si": 0.0, "Hf": 0.09, "Ti": 0.01, "Eu": 0.0}, "lowest_empty_state_shares": {"O": 0.08, "Si": 0.0, "Hf": 0.01, "Ti": 0.9, "Eu": 0.01}, "threshold_shift_V": -0.741, "largest_force_left_eV_per_angstrom": 0.115, "dopants": {"Eu": {"effective_coordination_number": 3.79, "oxygen_bond_angstrom": 2.23, "share_of_its_oxygens_on_Si": 0.75, "share_of_its_oxygens_on_Hf": 0.25}, "Ti": {"effective_coordination_number": 4.22, "oxygen_bond_angstrom": 1.866, "share_of_its_oxygens_on_Si": 0.52, "share_of_its_oxygens_on_Hf": 0.48}}, "Si_O_Si_bridges": 38, "oxygens_on_one_Si": 20, "O_O_bonds": 0}, "structure_from_the_learned_potentials": {"cell_angstrom": [10.5, 10.5, 29.0], "elements": "O O O O O Si Si Si Si O Si Si O O O O O O O O Si Si O O Si Si O O O O Si O O Si Si O O Si O O Si Si Si Si O Si O O O O O O Si Si O O O Si O O O O O Si O O O O O Si O O Hf O Hf Hf Hf Hf O O O O O O O O O O O Hf O O O O O O O O O O O O O O Hf Hf Hf O O O O O Hf Hf Hf O O O O O Hf Hf Hf Hf Hf Hf O Hf O Hf Hf O O O O O Hf Hf O O Hf O O O O O O O O O Ti Eu Ti O Eu O Ti O Ti Ti Ti O O O O O O", "tags": "01101001111001001110010101100011110000111111101110000111000000000011100122111121112121122122212112121221121221212121121212212222112211112122211211111111111111111111111", "positions_angstrom": [[1.5, 6.109, 8.617], [8.908, 0.627, 13.184], [1.631, 0.139, 12.276], [9.453, 1.032, 5.29], [10.399, 8.523, 12.666], [4.208, 8.184, 6.295], [9.647, 2.476, 6.085], [9.834, 7.332, 11.701], [0.646, 3.292, 15.497], [4.023, 9.426, 10.664], [8.158, 4.596, 9.512], [3.072, 6.487, 8.484], [7.533, 4.379, 7.986], [10.293, 5.897, 12.195], [8.498, 3.562, 5.672], [2.8, 2.696, 7.609], [6.166, 2.242, 13.046], [1.481, 2.725, 11.898], [5.503, 7.423, 11.586], [9.347, 2.106, 7.648], [7.524, 4.675, 6.4], [2.876, 8.741, 16.302], [7.769, 8.031, 7.729], [0.639, 4.922, 15.416], [6.704, 9.218, 7.759], [10.492, 6.582, 8.897], [8.143, 7.68, 11.853], [3.265, 4.152, 5.525], [8.193, 6.123, 6.016], [9.105, 8.671, 5.489], [6.053, 2.466, 14.664], [4.742, 1.741, 15.26], [2.306, 1.368, 9.959], [5.518, 0.97, 12.307], [9.963, 10.041, 5.802], [0.976, 9.902, 5.282], [5.645, 8.907, 6.574], [2.952, 1.328, 8.474], [6.004, 0.774, 10.768], [8.255, 5.37, 15.19], [6.857, 6.543, 11.721], [4.01, 7.849, 11.11], [2.405, 1.417, 11.598], [6.697, 5.488, 14.749], [9.591, 5.302, 9.21], [2.338, 2.895, 6.053], [9.282, 0.574, 9.791], [3.605, 6.759, 9.989], [7.218, 5.644, 10.424], [3.351, 7.867, 7.648], [0.69, 3.065, 5.92], [9.98, 10.101, 7.424], [4.397, 5.188, 6.163], [5.115, 10.298, 9.829], [5.984, 9.116, 9.187], [5.887, 6.498, 15.697], [5.934, 4.643, 5.96], [2.359, 10.478, 5.897], [3.961, 5.355, 7.732], [3.424, 9.337, 5.475], [2.252, 0.192, 7.529], [2.692, 1.472, 5.303], [4.458, 0.77, 8.738], [8.807, 7.499, 6.622], [10.143, 7.243, 7.485], [4.354, 6.725, 5.548], [10.305, 7.598, 10.163], [3.913, 1.319, 12.204], [8.473, 3.326, 10.436], [9.003, 0.622, 8.205], [7.481, 0.161, 7.776], [2.804, 7.87, 12.213], [3.964, 5.003, 23.289], [5.114, 3.252, 23.714], [7.918, 8.28, 19.513], [5.54, 3.308, 18.421], [2.815, 5.277, 16.102], [0.485, 10.499, 17.691], [10.364, 3.262, 23.718], [1.539, 10.246, 19.959], [1.687, 6.776, 20.089], [1.534, 3.256, 20.1], [2.672, 3.26, 23.665], [9.255, 3.396, 19.922], [5.434, 5.004, 21.9], [6.74, 3.241, 20.093], [9.247, 6.866, 19.863], [5.433, 8.505, 21.897], [10.36, 10.261, 23.713], [5.635, 10.35, 17.982], [7.918, 10.26, 23.663], [7.96, 8.509, 21.706], [5.435, 1.507, 21.895], [5.984, 8.441, 18.462], [2.669, 10.257, 23.66], [1.783, 1.658, 18.038], [4.079, 9.833, 16.572], [2.713, 1.512, 21.705], [7.517, 1.939, 15.231], [2.711, 8.511, 21.701], [2.26, 3.026, 15.683], [5.111, 10.256, 23.71], [5.108, 6.754, 23.712], [4.049, 3.348, 19.764], [5.674, 6.576, 17.717], [1.299, 10.262, 22.187], [2.993, 1.439, 19.632], [7.962, 5.008, 21.708], [10.36, 6.758, 23.714], [8.073, 8.74, 14.534], [7.917, 6.762, 23.663], [9.837, 1.304, 18.755], [6.552, 3.256, 22.188], [8.072, 1.638, 19.638], [1.302, 3.262, 22.189], [7.099, 10.297, 19.936], [6.721, 6.636, 20.041], [7.964, 1.511, 21.707], [9.357, 9.257, 18.228], [7.921, 3.259, 23.665], [2.874, 5.116, 19.517], [3.962, 8.505, 23.286], [9.212, 8.509, 23.291], [8.259, 5.192, 19.61], [6.548, 6.756, 22.189], [9.215, 5.008, 23.292], [2.668, 6.761, 23.656], [3.967, 1.506, 23.289], [9.599, 4.912, 17.947], [0.224, 3.256, 18.555], [6.55, 10.257, 22.188], [0.183, 8.511, 21.901], [4.322, 4.765, 17.446], [4.284, 1.635, 17.887], [10.173, 2.562, 16.535], [1.768, 0.393, 15.971], [9.216, 1.511, 23.292], [2.77, 8.463, 19.595], [0.185, 1.514, 21.902], [2.713, 5.006, 21.703], [1.297, 6.76, 22.185], [1.898, 8.898, 17.677], [7.081, 9.857, 16.666], [0.183, 5.01, 21.899], [10.041, 7.577, 16.043], [3.356, 7.187, 16.48], [9.68, 0.011, 15.98], [1.748, 4.71, 17.907], [7.919, 7.197, 17.407], [4.008, 6.804, 19.114], [7.924, 9.48, 13.06], [1.276, 4.653, 13.086], [9.285, 6.083, 16.51], [2.955, 5.251, 14.158], [9.684, 1.882, 11.356], [5.978, 4.039, 14.961], [8.555, 8.89, 16.51], [6.168, 10.128, 13.013], [9.192, 1.432, 14.958], [1.659, 8.986, 13.084], [3.161, 1.402, 16.318], [10.456, 2.742, 14.099], [6.731, 5.788, 13.129], [4.087, 10.156, 19.513], [6.79, 4.9, 18.098], [6.777, 1.679, 18.079], [2.201, 8.763, 14.79]]}, "structure_after_r2SCAN": {"cell_angstrom": [10.5, 10.5, 29.0], "elements": "O O O O O Si Si Si Si O Si Si O O O O O O O O Si Si O O Si Si O O O O Si O O Si Si O O Si O O Si Si Si Si O Si O O O O O O Si Si O O O Si O O O O O Si O O O O O Si O O Hf O Hf Hf Hf Hf O O O O O O O O O O O Hf O O O O O O O O O O O O O O Hf Hf Hf O O O O O Hf Hf Hf O O O O O Hf Hf Hf Hf Hf Hf O Hf O Hf Hf O O O O O Hf Hf O O Hf O O O O O O O O O Ti Eu Ti O Eu O Ti O Ti Ti Ti O O O O O O", "tags": "01101001111001001110010101100011110000111111101110000111000000000011100122111121112121122122212112121221121221212121121212212222112211112122211211111111111111111111111", "positions_angstrom": [[1.5, 6.109, 8.617], [8.619, 0.597, 13.138], [1.457, 0.217, 12.183], [9.453, 1.032, 5.29], [10.304, 8.553, 12.602], [4.208, 8.184, 6.295], [9.647, 2.476, 6.085], [9.693, 7.388, 11.64], [0.426, 3.37, 15.161], [3.934, 9.419, 10.603], [8.118, 4.63, 9.507], [3.072, 6.487, 8.484], [7.533, 4.379, 7.986], [10.087, 5.934, 12.119], [8.498, 3.562, 5.672], [2.8, 2.696, 7.609], [5.992, 2.334, 12.963], [1.43, 2.815, 11.806], [5.432, 7.505, 11.576], [9.347, 2.106, 7.648], [7.524, 4.675, 6.4], [2.669, 8.8, 16.169], [7.769, 8.031, 7.729], [0.544, 4.989, 15.03], [6.704, 9.218, 7.759], [10.479, 6.579, 8.893], [8.02, 7.747, 11.779], [3.265, 4.152, 5.525], [8.193, 6.123, 6.016], [9.105, 8.671, 5.489], [5.823, 2.544, 14.58], [4.503, 1.806, 15.124], [2.244, 1.387, 9.909], [5.355, 1.016, 12.305], [9.963, 10.041, 5.802], [0.976, 9.902, 5.282], [5.645, 8.907, 6.574], [2.952, 1.328, 8.474], [5.95, 0.719, 10.817], [8.049, 5.43, 15.086], [6.77, 6.584, 11.643], [3.929, 7.859, 11.086], [2.283, 1.47, 11.532], [6.495, 5.543, 14.63], [9.577, 5.297, 9.209], [2.338, 2.895, 6.053], [9.254, 0.584, 9.791], [3.603, 6.719, 9.989], [7.154, 5.723, 10.331], [3.351, 7.867, 7.648], [0.69, 3.065, 5.92], [9.98, 10.101, 7.424], [4.397, 5.188, 6.163], [5.082, 10.276, 9.828], [5.976, 9.113, 9.187], [5.678, 6.594, 15.522], [5.934, 4.643, 5.96], [2.359, 10.478, 5.897], [3.961, 5.355, 7.732], [3.424, 9.337, 5.475], [2.252, 0.192, 7.529], [2.692, 1.472, 5.303], [4.458, 0.77, 8.738], [8.807, 7.499, 6.622], [10.143, 7.243, 7.485], [4.354, 6.725, 5.548], [10.239, 7.632, 10.118], [3.773, 1.347, 12.136], [8.346, 3.364, 10.445], [9.003, 0.622, 8.205], [7.481, 0.161, 7.776], [2.665, 7.842, 12.122], [3.647, 5.092, 23.048], [4.797, 3.341, 23.473], [7.61, 8.367, 19.309], [5.259, 3.407, 18.215], [2.604, 5.351, 15.912], [0.263, 10.516, 17.663], [10.047, 3.351, 23.477], [1.206, 10.339, 19.691], [1.39, 6.859, 19.863], [1.221, 3.36, 19.867], [2.355, 3.349, 23.424], [8.942, 3.472, 19.667], [5.118, 5.092, 21.659], [6.436, 3.327, 19.875], [8.919, 6.949, 19.669], [5.116, 8.594, 21.656], [10.044, 10.35, 23.472], [5.365, 10.448, 17.828], [7.602, 10.348, 23.422], [7.644, 8.598, 21.465], [5.118, 1.596, 21.654], [5.632, 8.525, 18.257], [2.352, 10.346, 23.419], [1.507, 1.77, 17.83], [3.842, 9.92, 16.416], [2.396, 1.601, 21.464], [7.261, 1.996, 15.169], [2.394, 8.6, 21.46], [2.02, 3.034, 15.391], [4.794, 10.344, 23.469], [4.792, 6.842, 23.472], [3.743, 3.444, 19.544], [5.367, 6.67, 17.524], [0.982, 10.351, 21.946], [2.713, 1.56, 19.418], [7.645, 5.097, 21.467], [10.043, 6.847, 23.473], [7.828, 8.72, 14.441], [7.6, 6.851, 23.422], [9.536, 1.417, 18.485], [6.236, 3.345, 21.947], [7.786, 1.741, 19.405], [0.986, 3.351, 21.948], [6.771, 10.398, 19.699], [6.409, 6.724, 19.809], [7.647, 1.6, 21.466], [9.105, 9.335, 18.135], [7.604, 3.348, 23.424], [2.537, 5.185, 19.309], [3.645, 8.594, 23.045], [8.895, 8.597, 23.05], [7.951, 5.274, 19.406], [6.232, 6.844, 21.948], [8.898, 5.097, 23.051], [2.351, 6.849, 23.415], [3.65, 1.594, 23.048], [9.347, 5.028, 17.786], [-0.072, 3.342, 18.306], [6.233, 10.346, 21.947], [-0.133, 8.6, 21.66], [4.054, 4.847, 17.249], [4.008, 1.718, 17.721], [9.935, 2.758, 16.273], [1.501, 0.365, 15.881], [8.899, 1.6, 23.051], [2.556, 8.5, 19.397], [-0.132, 1.603, 21.66], [2.396, 5.094, 21.462], [0.981, 6.848, 21.944], [1.688, 8.902, 17.528], [6.841, 9.948, 16.562], [-0.134, 5.098, 21.658], [9.832, 7.701, 15.955], [3.202, 7.253, 16.348], [9.45, 0.098, 15.901], [1.468, 4.768, 17.662], [7.628, 7.319, 17.249], [3.716, 6.846, 18.961], [7.597, 9.528, 12.988], [1.375, 4.864, 12.779], [8.99, 6.228, 16.42], [3.001, 5.372, 14.029], [9.583, 1.927, 11.428], [5.758, 4.112, 14.889], [8.334, 9.009, 16.36], [5.858, 10.183, 13.108], [8.945, 1.506, 14.883], [1.528, 9.034, 12.956], [2.874, 1.45, 16.162], [10.184, 2.702, 13.846], [6.602, 5.768, 13.006], [3.769, 10.258, 19.329], [6.505, 4.993, 17.898], [6.492, 1.797, 17.87], [2.027, 8.779, 14.652]]}, "run_times": ["melt and quench of 2 cells with the learned potential PET-MAD, 64 runs (167 atoms): 2,162 to 5,588 s each on 4 vCPUs (AMD EPYC, Intel Xeon).", "r²SCAN relaxation in VASP, 128 runs (167 atoms): 905 to 18,581 s each on 16 vCPUs (AMD EPYC, Intel Xeon).", "HSE06 single point in VASP, 4 runs (167 atoms): 1,545 to 2,309 s each on 16 vCPUs (AMD EPYC)."]}